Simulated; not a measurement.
{"conductor": "W (bcc)", "boundary": "Σ17 (530)[001] symmetric tilt boundary", "disorientation_deg": 28.1, "guest": "Cl", "series": ["The resistance that guests add to the Σ17 (530)[001] symmetric tilt boundary of W (bcc)", "The resistance that Cl adds to conductors' grain boundaries"], "method": "Landauer transmission at zero bias between two semi-infinite perfect crystals, from plane-wave PAW DFT in our DFT code, in r²SCAN, PBEsol, LAK (the meta-GGA of Lebeda, Aschebrock and Kümmel) and PBEsol+SOC (with spin–orbit coupling), all on one structure. The junction's potential comes from a slab of 92 atoms, with about 15 Å or more of each crystal, k-points that span 38 Å or more, a Gaussian smearing of 0.1 eV and no search for lower electronic states. Each crystal's potential comes from a bulk run of its own. The plane waves fade out smoothly around 360 eV in r²SCAN, 390 eV in PBEsol, 570 eV in LAK and 390 eV in PBEsol+SOC. The conductance per area, G, is averaged over the electrons' energies at 300 K, with the atoms at rest, and is summed over 1,447 inequivalent k-points in r²SCAN, which the program refined. With G₁ and G₂ the perfect crystals' ballistic conductances, the specific resistance is 1/G − (1/G₁ + 1/G₂)/2, a formula that takes the arriving electrons' directions to be randomised. 1 fΩ m² is 10⁻¹⁵ Ω m². Those sizes and methods are of the cell with 3.42 guests per nm². The clean boundary has the same cutoffs, in its own repeat.", "structure_found_by": "The clean boundary is flat, ordered and at 0 K. 1,990 trials on interatomic potentials, ranked by the learned potential PET-MAD, proposed its forms. r²SCAN relaxed the best in a periodic bicrystal, whose boundaries are about 13 Å apart, and this is the lowest that ended soundly, or the simplest that ties with it. It was then set between two perfect crystals at r²SCAN's lattice, which were held at the offset of that bicrystal's grains, and r²SCAN relaxed the 20 Å between them again, in a slab with about 7 Å or more of each. At 1.14 guests per nm², a learned potential proposed the guest's sites, r²SCAN relaxed 7 of them, and the lowest sound one was taken. Each denser cell starts from that site in a smaller repeat, with no new search, so it needn't be the lowest form at its coverage, and whether it would form wasn't calculated. Every cell was relaxed as a bicrystal with guests at one of its two boundaries, whose grains could part and slide, and then between perfect crystals as the clean one was. The guests are an ordered array, and not a random one. The dilute guest had no moment over 0.1 μB, so no cell has spin.", "tests": "On 15 ordered grain boundaries in 11 conductors, 25 Å of each crystal in the slab changed the resistance by at most 0.5%. Relaxing a region about 10 Å thicker around each of those boundaries changed its resistance by at most 2%. As a second code, SIESTA with TBtrans repeated 200 of our smaller ordered boundaries in PBEsol, on the same structures and by the same formula. Of those, 95 had a guest, and 183 were drawn at random. It gave no result on 2 more. Our DFT code's whole resistance differed from SIESTA's by a median 1.3%, and by at most 20%. In seven null tests, in which the guest was the host's own atom in a shaken supercell, the resistance came within 1.5% of the clean boundary's, and our margin for a real change is twice that. Without the refined run, what the guests add in the main method moved by a median 0.2% of the clean boundary's resistance, and by at most 3%, in 51 cells of 19 cases. A null test at copper's coherent twin was then 3.6% off, so without that run the margin is 7% at a boundary that reflects under a tenth.", "lab_check": "We found no usable measurement of what a known amount of an impurity adds to a boundary's resistance. On elemental metals' clean boundaries this method missed its lab check, as in earlier studies, since real polycrystals resisted up to several times as much.", "the_dilute_site": {"about": "In r²SCAN, PBEsol and RPBE, on r²SCAN's structures, scaled to each method's lattice, at a fixed length and at 0 K. A negative energy favours the boundary over the guest's lowest site in the bulk. In 20 tests, twice the area moved such an energy by about 0.04 eV on average (3 to 6% of the mean size), and by 0.2 eV at most. The lab check above isn't of these energies.", "sort": "in place of W", "distance_from_the_boundary's_plane_A": 0.57, "segregation_energy_eV": {"r²SCAN": -2.8, "PBEsol": -2.35, "RPBE": -2.41}}, "by_coverage": [{"guests_per_nm2": 1.14, "guests'_spacing_along_their_rows_and_between_those_A": [9.5, 9.2], "doubts": ["Some of these results are doubtful; see the notes after them."], "results": {"r²SCAN": {"specific_resistance_fOhm_m2": 1.49, "conductance_per_fOhm_m2": 0.3732, "perfect_crystal's_ballistic_conductance_per_fOhm_m2": 0.839, "percent_of_channels_reflected": 55.5, "program's_estimate_of_the_k_sum's_error_in_the_conductance_percent": 0.8}, "PBEsol": {"specific_resistance_fOhm_m2": 1.36, "conductance_per_fOhm_m2": 0.4086, "perfect_crystal's_ballistic_conductance_per_fOhm_m2": 0.923, "percent_of_channels_reflected": 55.7, "program's_estimate_of_the_k_sum's_error_in_the_conductance_percent": 0.7}, "LAK": {"specific_resistance_fOhm_m2": 1.72, "conductance_per_fOhm_m2": 0.3242, "perfect_crystal's_ballistic_conductance_per_fOhm_m2": 0.735, "percent_of_channels_reflected": 55.9, "program's_estimate_of_the_k_sum's_error_in_the_conductance_percent": 0.9}, "PBEsol+SOC": {"specific_resistance_fOhm_m2": 1.58, "conductance_per_fOhm_m2": 0.3494, "perfect_crystal's_ballistic_conductance_per_fOhm_m2": 0.781, "percent_of_channels_reflected": 55.3, "program's_estimate_of_the_k_sum's_error_in_the_conductance_percent": 0.8}}, "clean_boundary's_specific_resistance_fOhm_m2": {"r²SCAN": 1.55, "PBEsol": 1.4, "LAK": 1.77, "PBEsol+SOC": 1.62}, "added_resistance_fOhm_m2": {"r²SCAN": -0.06, "PBEsol": -0.03, "LAK": -0.05, "PBEsol+SOC": -0.04}, "added_as_percent_of_the_clean": {"r²SCAN": -4, "PBEsol": -2, "LAK": -3, "PBEsol+SOC": -3}, "agreement": "The change is within our margin of 3% in some of the methods.", "in_r²SCAN": {"guest's_neighbours_within_1.25_times_its_shortest_bonds_A": {"W": [2.38, 2.38, 2.42, 2.42, 2.96, 2.97]}, "widening_over_the_clean_boundary_A": -0.02, "grains'_slide_from_the_start_A": 0.2, "largest_change_in_a_distance_under_3.5_A_from_the_start_A": 0.16, "guest's_Bader_charge_e": -0.85}, "notes_on_the_results": {"doubts": ["In r²SCAN and PBEsol and LAK and PBEsol+SOC this cell or the clean one lacks the second, refined self-consistent run, so their difference is less sure.", "In the transmission's longer slab r²SCAN leaves a force of 0.13 eV/Å on a relaxed atom."]}}, {"guests_per_nm2": 3.42, "guests'_spacing_along_their_rows_and_between_those_A": [3.2, 9.2], "doubts": ["Some of these results are doubtful; see the notes after them."], "results": {"r²SCAN": {"specific_resistance_fOhm_m2": 1.86, "conductance_per_fOhm_m2": 0.3279, "perfect_crystal's_ballistic_conductance_per_fOhm_m2": 0.839, "percent_of_channels_reflected": 60.9, "program's_estimate_of_the_k_sum's_error_in_the_conductance_percent": 0.8}, "PBEsol": {"specific_resistance_fOhm_m2": 1.68, "conductance_per_fOhm_m2": 0.3611, "perfect_crystal's_ballistic_conductance_per_fOhm_m2": 0.922, "percent_of_channels_reflected": 60.8, "program's_estimate_of_the_k_sum's_error_in_the_conductance_percent": 0.7}, "LAK": {"specific_resistance_fOhm_m2": 2.1, "conductance_per_fOhm_m2": 0.289, "perfect_crystal's_ballistic_conductance_per_fOhm_m2": 0.734, "percent_of_channels_reflected": 60.6, "program's_estimate_of_the_k_sum's_error_in_the_conductance_percent": 0.7}, "PBEsol+SOC": {"specific_resistance_fOhm_m2": 1.98, "conductance_per_fOhm_m2": 0.3064, "perfect_crystal's_ballistic_conductance_per_fOhm_m2": 0.782, "percent_of_channels_reflected": 60.8, "program's_estimate_of_the_k_sum's_error_in_the_conductance_percent": 0.9}}, "clean_boundary's_specific_resistance_fOhm_m2": {"r²SCAN": 1.55, "PBEsol": 1.4, "LAK": 1.77, "PBEsol+SOC": 1.62}, "added_resistance_fOhm_m2": {"r²SCAN": 0.31, "PBEsol": 0.29, "LAK": 0.33, "PBEsol+SOC": 0.36}, "added_as_percent_of_the_clean": {"r²SCAN": 20, "PBEsol": 21, "LAK": 19, "PBEsol+SOC": 22}, "agreement": "All 4 methods with a value have it raise the resistance, by 19% to 22%.", "in_r²SCAN": {"guest's_neighbours_within_1.25_times_its_shortest_bonds_A": {"W": [2.42, 2.42, 2.43, 2.43]}, "widening_over_the_clean_boundary_A": 0.03, "grains'_slide_from_the_start_A": 0.48, "largest_change_in_a_distance_under_3.5_A_from_the_start_A": 0.35, "guest's_Bader_charge_e": -0.85}, "notes_on_the_results": {"doubts": ["From its start at the searched site the grains slid by 0.5 Å, and neighbours' distances changed by up to 0.3 Å. So the boundary has changed its form, and the added resistance includes that.", "In r²SCAN and PBEsol and LAK and PBEsol+SOC this cell or the clean one lacks the second, refined self-consistent run, so their difference is less sure.", "In the transmission's longer slab r²SCAN leaves a force of 0.14 eV/Å on a relaxed atom."]}}], "the_boundary": {"about": "In r²SCAN, for the clean boundary in the periodic bicrystal. A bond joins atoms within 3.83 Å. An atom is disturbed if its neighbours lie, as a root mean square, over a tenth of the shortest bond from their places in either grain.", "lattice_constants_A": [3.169, 3.169, 3.169], "energy_J_m2": 2.791, "excess_volume_A3_per_A2": 0.29, "repeat's_area_A2": 29.3, "the_boundary's_plane_is": "a glide plane", "disturbed_atoms_per_nm2": 34.2, "net_bonds_missing_per_nm2": 6.8, "shortest_distances_A": {"bicrystal": {"W–W": 2.49}, "bulk": {"W–W": 2.74}}}, "structure_at_3.42_guests_per_nm2": {"guest's_place_among_the_atoms_between_counted_from_0": 17, "repeat_in_the_plane_A": [[3.169, 0.0, 0.0], [-1.5845, 9.2391, 0.0]], "lower_crystal": {"fills_the_heights_below_A": 3.403, "vectors_A": [[3.169, 0.0, 0.0], [1.5845, 9.2391, 0.0], [1.5845, 2.1739, 0.5435]], "atoms_A": [["W", 0.406, 5.824, 6.392]]}, "atoms_between_A": [["W", 0.408, 4.192, 3.67], ["W", 1.988, 6.361, 4.218], ["W", 0.41, 8.539, 4.761], ["W", 0.409, 1.473, 5.3], ["W", 1.989, 3.644, 5.86], ["W", 0.41, 5.82, 6.39], ["W", -1.177, 7.983, 6.935], ["W", 1.989, 0.924, 7.471], ["W", 0.402, 3.088, 8.016], ["W", 1.981, 5.26, 8.578], ["W", 0.417, 7.439, 9.112], ["W", 0.41, 0.403, 9.614], ["W", 1.959, 2.541, 10.272], ["W", 0.419, 4.668, 10.634], ["W", -1.17, 6.961, 11.269], ["W", 0.479, 9.114, 11.716], ["W", -0.188, 2.116, 12.799], ["Cl", 1.395, 5.189, 12.801], ["W", -0.856, 9.113, 13.888], ["W", 0.794, 6.961, 14.333], ["W", -0.795, 4.663, 14.967], ["W", 0.834, 2.538, 15.332], ["W", 2.382, 0.4, 15.987], ["W", -0.794, 7.435, 16.491], ["W", 0.811, 5.257, 17.025], ["W", 2.391, 3.083, 17.586], ["W", 0.803, 0.921, 18.132], ["W", 0.8, 7.978, 18.669], ["W", -0.787, 5.815, 19.213], ["W", 0.804, 3.641, 19.742], ["W", 2.384, 1.465, 20.302], ["W", -0.785, 8.532, 20.841], ["W", 0.805, 6.355, 21.386], ["W", 2.384, 4.184, 21.929], ["W", 0.803, 2.013, 22.47], ["W", 0.802, 9.076, 23.022]], "upper_crystal": {"fills_the_heights_above_A": 23.288, "vectors_A": [[-3.169, 0.0, 0.0], [-1.5845, -9.2391, 0.0], [-1.5845, -2.1739, 0.5435]], "atoms_A": [["W", 2.387, 1.469, 20.299]]}}, "run_times": ["r²SCAN relaxation between two leads, in our DFT code (62 atoms): 14 s on one H200.", "r²SCAN relaxation of a bicrystal and its third vector, in our DFT code (144 atoms): 20 s on one H100.", "r²SCAN relaxation of a bicrystal and its third vector, in our DFT code (144 atoms): 82 s on 32 vCPUs (AMD EPYC).", "r²SCAN relaxation between two leads, in our DFT code, 2 runs (62 to 186 atoms): 12 to 21 s each on one H100.", "r²SCAN transmission in our DFT code, 3 runs (92 to 276 atoms): 132 to 438 s each on one H100.", "PBEsol transmission in our DFT code, 2 runs (92 to 276 atoms): 180 to 506 s each on one H100.", "LAK transmission in our DFT code, 3 runs (92 to 276 atoms): 182 to 559 s each on one H100.", "PBEsol+SOC transmission in our DFT code, 3 runs (92 to 276 atoms): 573 to 5,832 s each on one H100.", "PBEsol transmission in our DFT code (92 atoms): 1,599 s on 32 vCPUs (AMD EPYC).", "r²SCAN relaxation of a bicrystal and its third vector, in our DFT code, 2 runs (48 atoms): 45 to 147 s each on 16 vCPUs (AMD EPYC 9755, Intel Xeon 6975P-C)."]}